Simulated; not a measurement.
{"material": "amorphous Al₈₅La₁₅ oxide", "nominal_atomic_percent": {"Al": 34.0, "La": 6.0, "O": 60.0}, "how_its_cells_were_made": "The learned potential PET-MAD-S 1.6 cooled 6 melts of about 100 atoms (starting temperature 3100 to 3700 K) at 68 to 81 K/ps, with its pressure corrected to DFT's, to 45% of their starting temperature, and then to 300 K in a few ps. VASP, in r²SCAN+rVV10 without spin, then relaxed each glass's atoms and volume at 0 K. Springs kept the hot anions from pairing. So fast a quench leaves more disorder than a real glass has, and the composition may really crystallise or unmix.", "cell": "Number 6 of 6. One cell's values scatter about the glass's.", "atoms_in_the_cell": {"Al": 34, "La": 6, "O": 60}, "structure": {"method": "A learned potential's quench, last relaxed in r²SCAN+rVV10 by our DFT code.", "cubic_cell_side_angstrom": 10.587, "positions_angstrom": {"Al": [[9.15, 0.62, 0.9], [10.36, 10.41, 3.59], [1.91, 0.75, 1.8], [4.77, 2.35, 7.54], [10.29, 3.43, 7.42], [3.87, 8.36, 4.68], [1.16, 2.12, 4.44], [5.28, 4.11, 10.2], [9.28, 7.89, 7.95], [3.09, 8.49, 2.21], [2.37, 1.61, 6.79], [8.8, 1.48, 5.77], [0.07, 9.14, 0.62], [2.47, 4.38, 8.41], [0.49, 9.76, 8.2], [7.75, 10.28, 7.76], [0.34, 2.89, 10.37], [2.95, 9.18, 10.06], [6.38, 2.48, 1.5], [3.86, 0.91, 3.9], [9.47, 5.2, 4.81], [2.98, 3.21, 1.83], [8.53, 2.79, 3.33], [2.12, 7.43, 7.27], [5.57, 0.87, 9.86], [8.53, 8.97, 5.02], [0.91, 7.86, 4.45], [3.53, 5.9, 0.54], [4.48, 9.66, 7.67], [6.38, 8.07, 6.31], [8.27, 4.63, 10.38], [8.31, 2.26, 9.14], [6.04, 2.95, 4.57], [8.45, 7.64, 0.51]], "La": [[0.27, 5.56, 2.03], [6.54, 9.89, 2.66], [7.28, 4.88, 6.96], [6.35, 5.99, 2.88], [5.88, 7.24, 9.53], [2.9, 4.63, 5.12]], "O": [[5.84, 3.05, 6.42], [9.32, 9.67, 8.26], [2.36, 7.74, 5.5], [8.37, 7.25, 9.29], [3.19, 8.44, 8.3], [3.63, 4.92, 9.61], [4.13, 7.31, 3.26], [7.81, 2.67, 4.97], [3.21, 3.17, 7.37], [8.73, 9.7, 3.36], [6.89, 3.49, 2.86], [8.27, 1.51, 2.11], [8.06, 10.5, 6.01], [9.68, 4.07, 3.47], [2.49, 4.94, 1.49], [4.71, 8.83, 6.08], [9.7, 4.75, 6.47], [5.56, 1.34, 4.0], [3.27, 7.64, 0.46], [5.85, 6.64, 7.15], [3.86, 9.73, 3.57], [10.23, 7.5, 0.86], [1.42, 0.54, 3.55], [8.32, 7.87, 6.49], [4.75, 3.29, 1.14], [2.75, 9.91, 1.13], [9.97, 4.15, 0.47], [4.5, 10.06, 9.54], [6.8, 8.12, 1.11], [3.38, 1.58, 2.38], [8.89, 9.56, 0.38], [6.82, 8.37, 4.58], [1.64, 2.28, 0.8], [6.34, 9.22, 7.8], [4.92, 4.37, 4.32], [6.0, 0.84, 0.94], [1.4, 0.34, 7.4], [7.32, 3.07, 0.07], [0.2, 6.29, 4.4], [7.8, 5.66, 4.71], [1.81, 3.47, 3.43], [10.42, 9.13, 4.95], [8.84, 3.93, 8.76], [9.94, 1.45, 4.39], [9.17, 1.97, 7.41], [7.13, 0.92, 8.87], [5.07, 2.49, 9.25], [0.13, 0.04, 1.64], [0.94, 2.77, 6.16], [0.95, 3.53, 8.8], [2.92, 1.76, 5.12], [0.48, 7.98, 7.67], [6.56, 5.02, 9.31], [4.09, 0.76, 7.25], [2.24, 5.71, 7.33], [9.69, 1.61, 10.12], [5.23, 5.75, 0.74], [1.49, 8.14, 2.83], [1.14, 9.47, 9.83], [8.14, 5.9, 1.06]]}}, "density": {"method": "The volume that VASP's r²SCAN+rVV10 gave after the learned potential's quench.", "known_error": "It was 4% from the measured density (root mean square) in 45 oxide glasses and dense films.", "g_per_cm3": 3.79}, "thermal_conductivity": {"method": "Calculated by the harmonic theory of Allen and Feldman, in r²SCAN+rVV10 without spin, by our plane-wave PAW DFT code. That relaxed the cell's atoms again at its volume, to 0.003 eV/Å, and found its force constants by perturbation theory, at 500 eV and Γ. They were interpolated to 4×4×4 wavevectors, with the long-ranged forces of the Born charges. A mode's diffusivity sums its couplings to the others by the heat flux, and we gave that sum's delta function a Gaussian's standard deviation of 1.4 meV, which is four spacings of the lower half of the modes. The modes have Bose–Einstein statistics, and the structure is frozen at every temperature. Anharmonicity, the long free paths of sound waves, any electrons' heat and a film's interfaces are left out.", "known_error": "It usually reads low, and it failed its check on films. For about 55 bulk oxide glasses at room temperature, it gave a median 0.8 of the measured value, and 0.65 to 1.1 for eight in ten. About a quarter of those were measured as diffusivities, which we multiplied by our own heat capacities. For 19 oxide and nitride films the median was 0.8 too, but that range was 0.5 to 1.6, and it predicted the changes between one laboratory's films no better than assuming none. In–Zn and In–Ga–Zn oxides read 0.45 to 0.75, and no oxide of Hf or Zr could be checked. Other temperatures are nearly unchecked, and the cold values can be much lower still, as Si₃N₄'s was at 100 K.", "at_300_k_w_per_m_k": 1.18, "along_x_y_and_z_at_300_k_w_per_m_k": [1.19, 1.11, 1.24], "by_temperature_w_per_m_k": {"100 K": 0.463, "150 K": 0.726, "200 K": 0.927, "250 K": 1.07, "300 K": 1.18, "400 K": 1.32, "500 K": 1.4, "600 K": 1.45}}, "dielectric_response": {"method": "Perturbation theory in r²SCAN+rVV10 by our DFT code, on a shifted 2×2×2 mesh, with the ions' part from the harmonic modes at Γ. One soft mode can dominate that part in a cell.", "known_error": "These weren't themselves checked against measurements. In 356 oxide cells both constants were a median 2% above those of a method in VASP, whose static constant erred by about 25% against measured oxides. That one was 1.6 to 1.8 times too high for five of nine films with much La or Zr, and only 0.4 to 0.6 of the four highest measured constants, those of Nb₂O₅, SrTa₂O₆, LaLuO₃ and a bismuth borate.", "electronic_dielectric_constant": 3.05, "static_dielectric_constant": 11.9, "mean_born_charges_e": {"Al": 2.75, "La": 3.9, "O": -1.95}}, "run_times": ["r²SCAN+rVV10 relaxation, perturbation theory with a field and Allen–Feldman sums in our DFT code (100 atoms): 429 s on 16 vCPUs (AMD EPYC)."]}